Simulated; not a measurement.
{"material": "amorphous Si₉₄Al₆ oxynitride with 85% N", "family": "silicate glasses and oxynitrides", "design": {"base": "Si", "second": "Al", "second_percent": 6, "third": null, "third_percent": 0, "fourth": null, "fourth_percent": 0, "nitrogen": 85}, "nominal_atomic_percent": {"Al": 2.52, "N": 49.32, "O": 8.7, "Si": 39.46}, "method": "One cell of this glass, which learned potentials quenched from the melt and DFT then relaxed. One cell's values scatter about the glass's. Springs kept the hot anions from pairing. So fast a quench leaves more disorder than a real glass has, and the composition may really crystallise or unmix. VASP then calculated the cells in r²SCAN+rVV10 at one k-point, without spin. A cell counts as relaxed if no force is over 0.15 eV/Å. A learned potential proposes how the ions follow a strain or a field, and directions in which it slides are pinned. That can leave one cell's modulus a fifth too high. The moduli are Voigt's averages, an upper bound. Neighbours are counted within 1.32 times the cation's usual distance to its three nearest anions, and their means are over the cations. The mean bond length averages each kind of bond's median. The formation energy is from the elements' crystals and molecules, whose runs had their own cutoff and k-meshes, with no correction. The electrons' responses are plain r²SCAN's. The spectrum is of independent electrons on a finer mesh, with the empty bands raised by HSE06's shift. Tauc's line is fitted where α is 30,000 to 200,000 per cm, and no gap is given where it ends well below the cells' lowest transitions. The index is at 633 nm, from ε∞ in a finite field, with that spectrum's dispersion.", "check_against_measurements": {"summary": "Against measurements on dense films and bulk glasses of oxides and oxynitrides, this method's mean error, and its root-mean-square error in a change, were: density 1% low and 5% (45 cases); Young's modulus 18% low and 21% (29 cases); index 1% high and 3% (34 cases); dielectric constant κ 3% low and 37% (76 cases); Tauc gap 13% low and 23% (31 cases, and 1 with no value). Over amorphous materials of all sorts, they were 1% high and 2% for 50 bond lengths, and 1% high and 13% for 53 coordination numbers. No formation energy or thermal conductivity was compared.", "properties": {"density": {"bar": "met", "least_change_taken_as_resolved": "12%"}, "Young's modulus": {"bar": "missed, with an error in a change of 21% (23% among films), against a bar of 11% and 64% for predicting no change", "least_change_taken_as_resolved": "26%"}, "refractive index": {"bar": "missed, with an error in a change of 4.1% among films, against a bar of 3.5% and 19% for predicting no change", "least_change_taken_as_resolved": "7%"}, "dielectric constant κ": {"bar": "missed, with an error in a change of 37% (45% among films), against a bar of 15% and 90% for predicting no change", "least_change_taken_as_resolved": "57%"}, "Tauc gap": {"bar": "missed, with an error in a change of 23%, against a bar of 9% and 39% for predicting no change", "least_change_taken_as_resolved": "26%"}, "mean bond length": {"bar": "missed, with an error in a change of 2.7% among films, against a bar of 2% and 22% for predicting no change", "least_change_taken_as_resolved": "4%"}, "mean coordination number": {"bar": "missed, with an error in a change of 13% (15% among films), against a bar of 10% and 69% for predicting no change", "least_change_taken_as_resolved": "17%"}}}, "atoms_in_the_cell": {"Al": 3, "N": 49, "O": 9, "Si": 39}, "density_g_per_cm3": 2.913, "youngs_modulus_gpa": 228.686, "mean_coordination": 4.024, "mean_bond_length_angstrom": 1.735, "formation_energy_ev_per_atom": -1.342, "static_dielectric_constant": 7.557, "refractive_index": 1.937, "tauc_gap_ev": 4.928, "bulk_modulus_gpa": 144.663, "shear_modulus_gpa": 92.471, "electronic_dielectric_constant": 3.656, "hse06_gap_between_levels_at_gamma_ev": 4.403, "failures": [], "structure_from_the_learned_potential": {"cubic_cell_side_angstrom": 10.47, "positions_angstrom": {"Al": [[10.429, 10.423, 7.856], [8.405, 5.325, 2.849], [4.437, 1.151, 3.507]], "N": [[8.003, 3.586, 6.915], [10.127, 5.351, 3.367], [8.207, 5.108, 1.052], [4.83, 8.306, 6.474], [2.48, 4.759, 10.0], [2.133, 3.955, 2.515], [1.175, 1.15, 7.092], [7.025, 7.421, 0.168], [4.932, 4.242, 8.643], [1.458, 2.261, 9.613], [5.15, 6.992, 8.845], [3.849, 1.321, 8.338], [1.374, 8.868, 2.752], [1.699, 1.259, 2.143], [9.345, 9.464, 6.732], [6.813, 9.185, 2.459], [8.488, 2.994, 2.481], [6.38, 6.012, 6.693], [6.176, 1.788, 9.432], [2.732, 0.006, 10.367], [2.763, 7.682, 5.012], [2.977, 2.095, 4.678], [1.494, 7.877, 0.301], [7.094, 8.609, 8.016], [4.684, 4.944, 2.105], [4.505, 9.798, 3.962], [1.427, 5.329, 5.02], [4.893, 0.567, 1.729], [7.642, 5.318, 8.884], [7.553, 0.713, 0.711], [7.424, 8.319, 5.36], [3.095, 8.909, 8.477], [1.224, 10.296, 4.652], [9.55, 0.428, 2.881], [7.889, 2.059, 4.678], [5.401, 9.728, 9.877], [2.82, 3.469, 7.244], [3.023, 6.171, 7.386], [8.671, 2.928, 9.812], [9.137, 8.872, 1.123], [0.31, 9.417, 9.276], [6.953, 4.713, 4.188], [5.321, 7.187, 3.951], [0.029, 7.758, 4.946], [0.406, 2.328, 4.348], [5.423, 2.653, 6.443], [4.072, 4.905, 5.023], [8.977, 6.134, 5.956], [7.957, 7.042, 2.936]], "O": [[9.566, 6.891, 9.922], [7.05, 0.698, 6.787], [3.55, 2.633, 0.806], [0.12, 3.873, 0.792], [2.175, 6.431, 2.476], [10.365, 4.397, 8.619], [5.55, 2.496, 3.521], [8.662, 0.518, 8.629], [3.912, 8.336, 1.673]], "Si": [[1.341, 5.256, 3.234], [6.16, 8.255, 9.435], [7.6, 5.095, 5.928], [7.847, 1.511, 9.7], [9.301, 1.954, 3.692], [5.102, 5.422, 3.653], [10.333, 6.033, 4.924], [0.814, 10.45, 2.943], [6.868, 7.916, 3.816], [6.423, 7.749, 6.649], [8.971, 3.64, 0.904], [2.315, 7.874, 1.773], [6.013, 5.531, 8.322], [0.947, 3.916, 9.851], [8.131, 6.162, 10.238], [4.317, 8.352, 4.843], [1.8, 2.546, 3.313], [1.909, 9.125, 9.704], [7.111, 2.217, 6.2], [5.121, 2.513, 8.241], [3.93, 10.271, 9.143], [7.749, 7.953, 1.57], [3.262, 4.756, 8.422], [4.944, 9.451, 2.325], [7.918, 9.985, 7.465], [8.735, 4.043, 8.457], [8.4, 10.241, 1.82], [5.85, 0.673, 0.343], [9.098, 8.041, 5.823], [3.908, 7.596, 7.774], [2.34, 1.533, 0.514], [7.043, 3.062, 3.569], [1.41, 8.591, 4.473], [3.413, 4.222, 1.3], [3.896, 3.323, 5.779], [2.267, 2.028, 8.078], [10.271, 8.258, 10.429], [2.823, 6.012, 5.654], [1.402, 1.292, 5.421]]}}, "structure_relaxed_by_dft": {"cubic_cell_side_angstrom": 10.458, "positions_angstrom": {"Al": [[10.409, 10.419, 7.847], [8.389, 5.323, 2.85], [4.445, 1.147, 3.513]], "N": [[7.999, 3.579, 6.899], [10.101, 5.303, 3.393], [8.195, 5.107, 1.052], [4.823, 8.29, 6.471], [2.486, 4.754, 10.001], [2.146, 3.953, 2.518], [1.165, 1.158, 7.086], [7.011, 7.409, 0.184], [4.925, 4.236, 8.638], [1.461, 2.265, 9.606], [5.151, 6.987, 8.833], [3.842, 1.317, 8.325], [1.378, 8.864, 2.743], [1.689, 1.263, 2.131], [9.338, 9.45, 6.723], [6.812, 9.181, 2.458], [8.475, 2.984, 2.47], [6.367, 5.994, 6.683], [6.169, 1.794, 9.425], [2.728, 0.004, 10.349], [2.76, 7.67, 5.004], [2.978, 2.087, 4.675], [1.485, 7.854, 0.291], [7.096, 8.591, 8.017], [4.691, 4.948, 2.082], [4.507, 9.788, 3.963], [1.426, 5.316, 5.024], [4.884, 0.57, 1.732], [7.633, 5.308, 8.868], [7.551, 0.712, 0.708], [7.418, 8.309, 5.36], [3.08, 8.894, 8.46], [1.221, 10.28, 4.652], [9.541, 0.432, 2.882], [7.881, 2.061, 4.675], [5.39, 9.718, 9.862], [2.822, 3.466, 7.236], [3.029, 6.16, 7.377], [8.674, 2.93, 9.795], [9.133, 8.867, 1.121], [0.302, 9.415, 9.267], [6.948, 4.715, 4.175], [5.318, 7.183, 3.945], [0.032, 7.742, 4.939], [0.41, 2.326, 4.339], [5.412, 2.652, 6.435], [4.067, 4.897, 5.006], [8.968, 6.133, 5.966], [7.965, 7.04, 2.946]], "O": [[9.541, 6.888, 9.887], [7.031, 0.688, 6.774], [3.557, 2.628, 0.802], [0.12, 3.875, 0.796], [2.146, 6.424, 2.486], [10.367, 4.395, 8.603], [5.542, 2.5, 3.517], [8.649, 0.526, 8.61], [3.899, 8.322, 1.673]], "Si": [[1.327, 5.235, 3.237], [6.157, 8.248, 9.435], [7.591, 5.089, 5.919], [7.839, 1.52, 9.691], [9.29, 1.957, 3.686], [5.094, 5.425, 3.636], [10.326, 6.015, 4.935], [0.812, 10.441, 2.939], [6.864, 7.912, 3.813], [6.416, 7.731, 6.651], [8.958, 3.642, 0.9], [2.3, 7.856, 1.762], [6.004, 5.523, 8.315], [0.951, 3.915, 9.846], [8.111, 6.154, 10.22], [4.314, 8.34, 4.842], [1.808, 2.54, 3.305], [1.901, 9.114, 9.693], [7.093, 2.21, 6.192], [5.111, 2.511, 8.236], [3.922, 10.253, 9.121], [7.753, 7.943, 1.577], [3.26, 4.753, 8.416], [4.932, 9.439, 2.323], [7.907, 9.968, 7.451], [8.734, 4.046, 8.437], [8.392, 10.231, 1.821], [5.844, 0.673, 0.347], [9.091, 8.027, 5.818], [3.903, 7.586, 7.768], [2.343, 1.532, 0.513], [7.036, 3.061, 3.559], [1.41, 8.579, 4.463], [3.41, 4.222, 1.282], [3.89, 3.318, 5.767], [2.262, 2.029, 8.071], [10.252, 8.247, 10.408], [2.823, 6.003, 5.648], [1.396, 1.291, 5.414]]}}, "run_times": ["melt and quench on the learned potential PET-MAD-S 1.6 (with VASP's single points, to correct its pressure), 6 runs (98 to 100 atoms): 5,587 to 10,502 s each on 4 vCPUs (AMD EPYC).", "r²SCAN+rVV10 relaxation in VASP, 6 runs (98 to 100 atoms): 209 to 350 s each on 16 vCPUs (AMD EPYC, Intel Xeon).", "r²SCAN response to a field in VASP, 4 runs (98 to 100 atoms): 645 to 2,766 s each on 16 vCPUs (AMD EPYC).", "r²SCAN+rVV10 force constants in VASP, 4 runs (98 to 100 atoms): 328 to 964 s each on 16 vCPUs (AMD EPYC, Intel Xeon).", "r²SCAN+rVV10 elastic constants in VASP, 6 runs (98 to 100 atoms): 471 to 911 s each on 16 vCPUs (AMD EPYC, Intel Xeon).", "HSE06 levels in VASP, 4 runs (98 to 100 atoms): 92 to 272 s each on 16 vCPUs (AMD EPYC, Intel Xeon).", "r²SCAN optical spectrum in VASP, 4 runs (98 to 100 atoms): 305 to 511 s each on 16 vCPUs (AMD EPYC, Intel Xeon)."]}